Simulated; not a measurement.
{"formula": "Er2S3", "space_group": "P2_1/m", "property": "relaxed structure and ground state", "method": {"name": "PBE+D3", "program": "our DFT code", "in_general": "The crystal is relaxed with density functional theory in our DFT code, a plane-wave PAW code, using PBE+D3, with spin. That is PBE, a GGA functional, with the D3(BJ) correction for dispersion forces. DFT starts from a learned potential's guess (PET-MAD or PET-OMat) where that lies near the starting structure, and from the starting structure too where the guess goes far. A few collinear magnetic orders are tried wherever a moment survives, and the relaxation keeps the starting symmetry unless such an order lowers it. All this is at 0 K, for perfectly ordered crystals, without zero-point energy, spin–orbit coupling or a Hubbard U.", "caveats": ["Holding 4f in the core can leave false steps in formation energy against La and Lu, which keep it in the valence. We haven't measured them in PBE+D3. A frozen 4f shell overstates the lanthanides' contraction. In our r²SCAN tests against measured cells, insulators' volumes were typically 2% too large with Pr or Nd and 1 to 2% too small with Dy to Tm, against 0.5% too large with Y, La or Lu.", "Our PAW files hold the 4f electrons of Er in the core, as those of a trivalent ion, so its 4f moments and levels are left out unless a method treats that shell by name."]}, "notes": ["Er is calculated as trivalent, with its 4f electrons held in the core, so their moment and levels are left out. Its PAW file is pslibrary's, regenerated by Quantum ESPRESSO 7.5's atomic code with an added f projector that was set by agreement with VASP.", "Holding 4f in the core can leave false steps in formation energy against La and Lu, which keep it in the valence. We haven't measured them in PBE+D3. A frozen 4f shell overstates the lanthanides' contraction. In our r²SCAN tests against measured cells, insulators' volumes were typically 2% too large with Pr or Nd and 1 to 2% too small with Dy to Tm, against 0.5% too large with Y, La or Lu."], "values": {"volume_Å3_per_atom": 22.55, "density_g_per_cm3": 6.34, "formation_energy_eV_per_atom": -2.165, "band_gap_eV": 1.37, "least_direct_gap_eV": 1.37, "magnetic_order_without_4f_moments": "none"}, "structure": {"cell": {"a": 10.023, "b": 3.939, "c": 17.337, "beta": 98.67}, "sites": [["Er", "2e", 0.0146, 0.25, 0.1015], ["Er", "2e", 0.3107, 0.25, 0.4786], ["Er", "2e", 0.3119, 0.25, 0.7792], ["Er", "2e", 0.3759, 0.25, 0.0699], ["Er", "2e", 0.6697, 0.25, 0.719], ["Er", "2e", 0.9502, 0.25, 0.3847], ["S", "2e", 0.1335, 0.25, 0.9678], ["S", "2e", 0.1788, 0.25, 0.3165], ["S", "2e", 0.2343, 0.25, 0.6263], ["S", "2e", 0.4456, 0.25, 0.9246], ["S", "2e", 0.4938, 0.25, 0.2326], ["S", "2e", 0.5469, 0.25, 0.5765], ["S", "2e", 0.7882, 0.25, 0.8696], ["S", "2e", 0.8644, 0.25, 0.2187], ["S", "2e", 0.8855, 0.25, 0.5335]], "relaxed_in": "PBE+D3", "starting_structure": "a measured one from the Crystallography Open Database", "before_relaxation": {"space_group": "P2_1/m", "cell": {"a": 10.072, "b": 3.976, "c": 17.389, "beta": 98.66}, "sites": [["Er", "2e", 0.0132, 0.25, 0.1014], ["Er", "2e", 0.311, 0.25, 0.4794], ["Er", "2e", 0.313, 0.25, 0.7796], ["Er", "2e", 0.3755, 0.25, 0.07], ["Er", "2e", 0.6705, 0.25, 0.7188], ["Er", "2e", 0.9508, 0.25, 0.3849], ["S", "2e", 0.1331, 0.25, 0.9685], ["S", "2e", 0.1795, 0.25, 0.3171], ["S", "2e", 0.2321, 0.25, 0.6269], ["S", "2e", 0.4474, 0.25, 0.9244], ["S", "2e", 0.4925, 0.25, 0.2323], ["S", "2e", 0.5481, 0.25, 0.5762], ["S", "2e", 0.7892, 0.25, 0.8688], ["S", "2e", 0.863, 0.25, 0.2176], ["S", "2e", 0.8847, 0.25, 0.5335]]}}, "measured": ["Measured at an unlisted temperature: a = 10.072 Å, b = 3.976 Å, c = 17.389 Å and β = 98.66° (Journal of Alloys and Compounds 323, 91, 2001; COD 1526828). The relaxed volume is 1.7% smaller. In the measured cell, the relaxed fractional coordinates put every atom within 0.03 Å of its measured place."], "notes_on_the_results": {"notes": ["Relaxed Er₂S₃: space group P2_1/m, 30 atoms in the primitive cell, 22.55 Å³ per atom, 6.34 g/cm³", "Neighbours: Er1 and Er3 have 6 S at 2.64 to 2.80 Å [ErS₆ octahedron, angles 76 to 109°]. Er2, Er4 and Er6 have 7 S at 2.65 to 2.92 Å. Er5 has 6 S at 2.59 to 2.77 Å [ErS₆ octahedron, angles 84 to 98°]. S1, S2, S3 and S8 have 4 Er at 2.62 to 2.92 Å. S4 and S6 have 4 Er at 2.59 to 2.71 Å. S5, S7 and S9 have 5 Er at 2.70 to 2.89 Å. The shortest Er–Er distance is 3.73 Å.", "Formation energy: −2.165 eV per atom, from hcp Er (space group P6_3/mmc) and orthorhombic S₈ (space group Fddd).", "Magnetism: no moments survive from a start with parallel spins. Er's 4f moment is left out, since its 4f electrons are held in the core.", "Band gap (PBE+D3): 1.37 eV, direct, at Γ."]}, "run_times": {"this_calculation": ["The learned potential PET-OMat, first guess at the structure, which DFT may not use (30 atoms): 8 s on 4 vCPUs (Intel Xeon).", "Our DFT code, PBE+D3 single point (30 atoms, 16 k-points, spin-polarised): 46 s on 4 vCPUs (AMD EPYC).", "Our DFT code, PBE+D3 single point (30 atoms, 60 k-points): 13 s on 16 vCPUs (AMD EPYC).", "Our DFT code, PBE+D3 relaxation (30 atoms, 16 k-points, 7 steps): 54 s on 16 vCPUs (Intel Xeon).", "Our DFT code, PBE+D3 single point with band energies (30 atoms, 16 k-points, bands at 52 k-points): 24 s on 16 vCPUs (AMD EPYC).", "Our DFT code, PBE+D3 single point with band energies (30 atoms, 16 k-points, bands at 5 k-points): 23 s on 4 vCPUs (AMD EPYC).", "s-dftd3, D3 dispersion energies at several volumes (30 atoms): 1 s on 4 vCPUs (Intel Xeon).", "Together these used 29 vCPU-minutes."]}}